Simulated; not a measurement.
{"formula": "La2O2(SO4)", "space_group": "C2/c", "property": "band gap under pressure", "method": {"name": "r²SCAN, from cells of slightly less and more volume with the shape and atoms relaxed, at 0 K", "program": "dft", "known_error": "In our tests of r²SCAN on nine mostly stiff crystals without moments, the gap's dE/d ln V was on average 1.0 eV from the measured one and its dE/dP 7 meV per GPa, though a soft crystal's error per GPa can be many times that."}, "notes": ["The remaining notes are on the crystal's structure and ground state.", "The gap in r²SCAN is typically 20 to 30% too narrow, by our tests."], "values": {"gap_slope_with_pressure_meV_per_GPa": 13.2, "gap_slope_with_log_volume_eV": -1.46, "least_direct_gap_slope_with_log_volume_eV": -1.91, "hydrostatic_bulk_modulus_GPa": 111}, "structure": {"cell": {"a": 14.41, "b": 4.289, "c": 8.387, "beta": 107.04}, "sites": [["La", "8f", 0.1673, 0.0058, 0.0836], ["S", "4e", 0, 0.442, 0.25], ["O", "8f", 0.001, 0.2387, 0.3942], ["O", "8f", 0.0888, 0.3658, 0.793], ["O", "8f", 0.2474, 0.4869, 0.6236]], "relaxed_in": "r²SCAN", "starting_structure": "a calculated one from the Materials Project"}, "ground_state": {"method": "r²SCAN", "program": "dft", "energy_above_hull_meV_per_atom": 0, "band_gap_eV": 5.29, "magnetic_order": "none"}, "notes_on_the_results": {"notes": ["With 2% less and more volume (steps of 0.02 in ln V), and the shape and atoms relaxed, the pressure changes by +2.33 and −2.11 GPa, which is a bulk modulus of 111 GPa. Each 1% of volume changes a by 0.31%, b by 0.34% and c by 0.36%, and the angles too.", "The r²SCAN gap changes by +26 meV when squeezed and by −32 meV when stretched, so dE/d ln V is −1.46 eV and dE/dP is 13.2 meV per GPa.", "The least direct gap changes by +35 meV when squeezed and by −42 meV when stretched, so its dE/d ln V is −1.91 eV and its dE/dP is 17.2 meV per GPa."]}, "run_times": {"this_property": ["r²SCAN relaxation in a fixed cell, 9 runs (18 atoms, 200 k-points): from 28 s (5 steps) to 67 s (4 steps) on 16 vCPUs, summing to 6.4 min.", "r²SCAN single point with band energies, 3 runs (18 atoms, 36 k-points, bands at 45 k-points): 4 to 8 s each on 16 vCPUs, summing to 16 s.", "Together these used 1.8 vCPU-hours."]}}